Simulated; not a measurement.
{"series": "Guests making the same hops into vacancies of amorphous Ru₅₀Ta₅₀, in which only the guest changes", "guest": "Pt", "host": "amorphous Ru₅₀Ta₅₀", "what": "One Pt atom on a site of Ru or Ta, hopping into a vacancy of that site's element beside it. A real glass needn't diffuse by vacancies, which can close up, above all when it's warm.", "method": "Plane-wave PAW DFT in our DFT code, in neutral cells at the host's own lattice, with a Gaussian smearing of 0.1 eV and no vibrational terms. r²SCAN relaxed the atoms to about 0.025 eV/Å, and ran climbing-image elastic bands to 0.06, at the one k-point (¼, ¼, ¼) and without the program's default test that a top has only one unstable direction. Its energies are single points with a search for lower electronic states, on a shifted 2×2×2 mesh, with a smooth cutoff centred on 570 eV, and are extrapolated to no smearing. PBEsol and RPBE have the same structures, scaled to the host's volume in that functional, with no relaxation or search of their own, so a very low barrier can come out negative. They start from r²SCAN's state, or for a foreign guest from V to Ni afresh, with a moment on it.", "search": "The learned potential PET-MAD-S 1.6 tried 24 random vacancies, each with up to three of its nearest like atoms. 15 stayed open at both ends of a hop with a barrier, and each took its easiest such hop. r²SCAN ran 12 of them for the host's own atom, and these are among those that it confirmed. So they aren't a fair sample of all its sites, and probably favour that atom over a guest. A guest starts from that atom's band. The potential also relaxed three bowed paths for it, and r²SCAN ran the lowest that went another way, if that was about as low. Other neighbours' hops, and the vacancy's way back round the guest, weren't tried.", "definitions": "The substitution energy is that of exchanging a host atom for the guest, with both elements as reservoirs. It and the binding count from any lower state to which the host relaxed once its atom was put back (host_settled_by_eV). A vacancy's formation energy is against its own element too. The binding is positive where the guest makes the vacancy cheaper to form. The barrier is the path's top over its start. The activation over the host's own atom is the guest's barrier, less that atom's on the same hop and less the binding. An element's reference is its crystal, relaxed in each functional: face-centred cubic Pt; hexagonal close-packed Ru; body-centred cubic Ta. A rate is (kT/h) exp(−barrier/kT), with that prefactor assumed, for a guest that is already at the start. It ignores the hop back, and so is no rate of diffusion. Neighbours lie within 0.45 Å of the sum of the two covalent radii. Charges and volumes are Bader's, and are null where the program warned of unstable basins at or beside the guest, and for Be, whose charges proved erratic. Moments are Hirshfeld's, and in a host that is otherwise no magnet a small one on the cell alone may be an artefact. atoms_near lists those within 3.6 Å of the guest, by their x, y and z from it in Å. band is at the one k-point, and gives each image's distance of the guest from its start in Å, and its energy in eV. Of the other bands, an unfinished one was usually stopped as too high, so its top is no saddle, and one to no well ends under 0.05 eV below its top. band's_warnings are the program's own codes. estimated_change_at_a_relaxed_volume_eV comes from the pressures and the bulk modulus, and isn't included in any value.", "lab_check": "This missed its check. In 14 cases in glasses of metals alone, changes between guests in the main method's mean activation over the host's own atom were set against those in measured activation energies of diffusion (Hahn et al., 1987; Dörner and Mehrer, 1991; Sharma et al., 1994; Faupel et al., 2003). They were off by a mean of 0.28 eV, or 99% of their measured size, and 3 of the 6 over 0.3 eV had the right sign. No barrier, binding, substitution energy or vacancy's energy was checked by itself.", "known_errors": "Sites differ, and one guest's barriers in one host scatter by a median 60% of their mean. A missed path leaves a barrier too high. Twice as many bowed paths from another seed moved 48 barriers by a mean of 0.000 eV (0.0% of their mean size). Going from the one k-point to the mesh moved 1309 barriers of voids and vacancies by a mean of 0.05 eV (5% of their mean size), and a 3×3×3 mesh then moved 16 voids' barriers by a mean of 0.02 eV (1% of their mean size). VASP's r²SCAN, on the same structures, differed from 23 barriers by a mean of 0.005 eV (0.5% of their mean size). The test of a top's order left 13 voids' barriers unchanged, 12 of them in metallic glasses. Three more, in trial cells of nitrides, gave no comparison, as the repeat found a lower start. No larger cell was tried.", "the_host": {"cells": "3 periodic cells with no surface, chosen from four or five for a low energy and no strong Bragg peak, though so small a cell can be partly ordered or demixed. Learned potentials quenched them from the melt (NEP89, under 1 GPa, at about 9 K/ps; PET-MAD-S 1.6 at about 60 and 70 K/ps). The learned PET-MAD-S 1.6 annealed each briefly and kept whichever of 550 or more local disturbances, swaps of unlike atoms among them, lowered it, and r²SCAN relaxed it to about zero stress. Such a glass can still settle further, and a deposited film can be more porous, less pure or crystalline.", "atoms_in_a_cell": {"Ru": 50, "Ta": 50}, "in_r²SCAN_without_spin": {"density_g_cm3": 14.5, "one_cell's_rough_bulk_modulus_GPa": 250, "states_at_the_Fermi_level_per_eV_and_atom": 0.72, "mean_Bader_charges_e": {"Ru": -1.0, "Ta": 1.0}}}, "over_the_hops": {"on_Ru_sites": {"substitution_energy_eV": {"count": 2, "mean": {"r²SCAN": -0.77, "PBEsol": -0.76, "RPBE": -0.7}, "r²SCAN's_range": [-0.9, -0.64], "r²SCAN's_standard_error": 0.13, "methods'_agreement_beyond_0.05_eV": {"on_each_member's_sign": {"agree": 2, "disagree": 0}, "on_each_pair's_order": {"agree": 1, "disagree": 0}}}, "binding_to_the_vacancy_eV": {"count": 2, "mean": {"r²SCAN": 0.15, "PBEsol": 0.2, "RPBE": 0.16}, "r²SCAN's_range": [0.14, 0.15], "r²SCAN's_standard_error": 0.01, "methods'_agreement_beyond_0.05_eV": {"on_each_member's_sign": {"agree": 2, "disagree": 0}, "on_each_pair's_order": {"agree": 0, "disagree": 0, "too_close_to_tell": 1}}}, "barrier_eV": {"count": 2, "mean": {"r²SCAN": 0.77, "PBEsol": 0.81, "RPBE": 0.69}, "r²SCAN's_range": [0.36, 1.17], "r²SCAN's_standard_error": 0.4, "methods'_agreement_beyond_0.05_eV": {"on_each_member's_sign": {"agree": 2, "disagree": 0}, "on_each_pair's_order": {"agree": 1, "disagree": 0}}}, "activation_over_the_host's_own_atom_eV": {"count": 2, "mean": {"r²SCAN": -0.08, "PBEsol": -0.05, "RPBE": -0.08}, "r²SCAN's_range": [-0.16, 0.0], "r²SCAN's_standard_error": 0.08, "methods'_agreement_beyond_0.05_eV": {"on_each_member's_sign": {"agree": 1, "disagree": 0, "too_close_to_tell": 1}, "on_each_pair's_order": {"agree": 1, "disagree": 0}}}}, "on_Ta_sites": {"substitution_energy_eV": {"count": 2, "mean": {"r²SCAN": -0.38, "PBEsol": -0.32, "RPBE": -0.34}, "r²SCAN's_range": [-0.84, 0.07], "r²SCAN's_standard_error": 0.46, "methods'_agreement_beyond_0.05_eV": {"on_each_member's_sign": {"agree": 2, "disagree": 0}, "on_each_pair's_order": {"agree": 1, "disagree": 0}}}, "binding_to_the_vacancy_eV": {"count": 2, "mean": {"r²SCAN": 0.04, "PBEsol": 0.01, "RPBE": 0.05}, "r²SCAN's_range": [0.01, 0.08], "r²SCAN's_standard_error": 0.03, "methods'_agreement_beyond_0.05_eV": {"on_each_member's_sign": {"agree": 0, "disagree": 0, "too_close_to_tell": 2}, "on_each_pair's_order": {"agree": 0, "disagree": 0, "too_close_to_tell": 1}}}, "barrier_eV": {"count": 2, "mean": {"r²SCAN": 1.25, "PBEsol": 1.17, "RPBE": 1.15}, "r²SCAN's_range": [1.13, 1.36], "r²SCAN's_standard_error": 0.11, "methods'_agreement_beyond_0.05_eV": {"on_each_member's_sign": {"agree": 2, "disagree": 0}, "on_each_pair's_order": {"agree": 1, "disagree": 0}}}, "activation_over_the_host's_own_atom_eV": {"count": 2, "mean": {"r²SCAN": 0.37, "PBEsol": 0.42, "RPBE": 0.32}, "r²SCAN's_range": [0.1, 0.63], "r²SCAN's_standard_error": 0.27, "methods'_agreement_beyond_0.05_eV": {"on_each_member's_sign": {"agree": 2, "disagree": 0}, "on_each_pair's_order": {"agree": 1, "disagree": 0}}}}}, "hops": [{"hop": 1, "cell": 1, "between_sites_of": "Ru", "barrier_eV": {"r²SCAN": 0.36, "PBEsol": 0.53, "RPBE": 0.38}, "end_over_start_eV": {"r²SCAN": -0.67, "PBEsol": -0.71, "RPBE": -0.69}, "substitution_energy_eV": {"r²SCAN": -0.64, "PBEsol": -0.63, "RPBE": -0.59}, "binding_to_the_vacancy_eV": {"r²SCAN": 0.15, "PBEsol": 0.26, "RPBE": 0.18}, "activation_over_the_host's_own_atom_eV": {"r²SCAN": 0.0, "PBEsol": 0.02, "RPBE": 0.01}, "barrier_of_the_host's_own_atom_eV": {"r²SCAN": 0.21, "PBEsol": 0.24, "RPBE": 0.19}, "vacancy's_formation_energy_with_no_guest_eV": {"r²SCAN": 2.15, "PBEsol": 2.3, "RPBE": 2.03}, "log10_of_the_hop's_rate_per_s": {"100 °C": {"r²SCAN": 8.0, "PBEsol": 5.8, "RPBE": 7.8, "spread": 2.2}, "400 °C": {"r²SCAN": 10.4, "PBEsol": 9.2, "RPBE": 10.3, "spread": 1.2}}, "in_r²SCAN": {"with_no_vacancy": {"distance_from_the_site_Å": 0.1, "neighbours": {"Ru": {"count": 6, "shortest_Å": 2.63, "mean_Å": 2.81}, "Ta": {"count": 6, "shortest_Å": 2.56, "mean_Å": 2.79}}, "charge_e": -1.36, "volume_Å³": 18.7, "moment_μB": 0.0}, "at_the_start": {"neighbours": {"Ru": {"count": 5, "shortest_Å": 2.62, "mean_Å": 2.85}, "Ta": {"count": 6, "shortest_Å": 2.51, "mean_Å": 2.79}}, "charge_e": -1.35, "volume_Å³": 20.6, "moment_μB": 0.0, "atoms_near": "Ta 0.11 2.33 0.92; Ru -1.96 -1.39 -1.06; Ta 1.55 -0.77 2.03; Ru 2.23 -1.25 -0.95; Ru -1.23 -1.98 1.57; Ta 1.66 1.58 -1.64; Ta -0.01 -0.94 -2.69; Ta -2.62 0.58 1.10; Ru 2.62 1.22 0.68; Ta 0.11 -3.01 -0.32; Ru -0.63 0.34 3.05"}, "at_the_top": {"neighbours": {"Ru": {"count": 3, "shortest_Å": 2.59, "mean_Å": 2.88}, "Ta": {"count": 7, "shortest_Å": 2.52, "mean_Å": 2.92}}, "charge_e": -1.34, "volume_Å³": 22.0, "moment_μB": 0.0, "atoms_near": "Ta 0.65 1.89 1.54; Ru -1.55 -2.00 -0.57; Ta 2.18 1.15 -1.13; Ta 0.45 -1.40 -2.32; Ta -2.30 0.27 1.65; Ru 2.54 -1.48 -0.40; Ta 1.84 -0.95 2.26; Ru -0.80 -2.17 2.04; Ta -0.27 1.57 -2.78; Ru 0.50 3.09 -0.98; Ta 0.55 -3.31 0.17; Ta -2.52 -0.13 -2.46; Ru 3.24 1.01 1.16"}, "moving_most_across_the_top": "the guest", "at_the_end": {"neighbours": {"Ru": {"count": 3, "shortest_Å": 2.65, "mean_Å": 2.76}, "Ta": {"count": 6, "shortest_Å": 2.6, "mean_Å": 2.78}}, "charge_e": -1.45, "volume_Å³": 21.5, "moment_μB": 0.0}, "jump_Å": 2.1, "neighbours_left_behind": 6, "other_atoms_that_moved_over_1_Å": [], "band": [[0.0, 0.0], [0.2, 0.12], [0.8, 0.38], [1.4, -0.19], [1.9, -0.61], [2.1, -0.69], [2.1, -0.63]], "band's_warnings": ["neb_end_point"], "moved_with_spin": false, "rise_in_the_cell's_pressure_from_start_to_top_GPa": 0.2, "estimated_change_at_a_relaxed_volume_eV": {"barrier": 0.0}}}, {"hop": 2, "cell": 1, "between_sites_of": "Ta", "barrier_eV": {"r²SCAN": 1.13, "PBEsol": 1.05, "RPBE": 1.06}, "end_over_start_eV": {"r²SCAN": -0.1, "PBEsol": -0.18, "RPBE": -0.07}, "substitution_energy_eV": {"r²SCAN": -0.84, "PBEsol": -0.71, "RPBE": -0.75}, "binding_to_the_vacancy_eV": {"r²SCAN": 0.01, "PBEsol": -0.01, "RPBE": 0.04}, "activation_over_the_host's_own_atom_eV": {"r²SCAN": 0.63, "PBEsol": 0.59, "RPBE": 0.54}, "barrier_of_the_host's_own_atom_eV": {"r²SCAN": 0.49, "PBEsol": 0.47, "RPBE": 0.48}, "vacancy's_formation_energy_with_no_guest_eV": {"r²SCAN": 2.5, "PBEsol": 2.61, "RPBE": 2.3}, "log10_of_the_hop's_rate_per_s": {"100 °C": {"r²SCAN": -2.4, "PBEsol": -1.3, "RPBE": -1.4, "spread": 1.1}, "400 °C": {"r²SCAN": 4.7, "PBEsol": 5.3, "RPBE": 5.2, "spread": 0.6}}, "in_r²SCAN": {"with_no_vacancy": {"distance_from_the_site_Å": 0.2, "neighbours": {"Ru": {"count": 6, "shortest_Å": 2.74, "mean_Å": 2.9}, "Ta": {"count": 7, "shortest_Å": 2.6, "mean_Å": 2.97}}, "charge_e": -1.21, "volume_Å³": 20.0, "moment_μB": 0.0}, "at_the_start": {"neighbours": {"Ru": {"count": 6, "shortest_Å": 2.76, "mean_Å": 2.88}, "Ta": {"count": 6, "shortest_Å": 2.59, "mean_Å": 2.91}}, "charge_e": -1.18, "volume_Å³": 20.4, "moment_μB": 0.0, "atoms_near": "Ta 1.70 -0.47 -1.90; Ta -1.23 0.82 2.17; Ru -1.87 2.01 -0.23; Ru -2.71 -0.53 0.19; Ru 1.38 -2.43 -0.05; Ta -1.09 -2.51 0.99; Ru 2.27 1.87 0.39; Ta 0.30 2.27 -1.90; Ru -1.09 -2.15 -1.77; Ru 0.36 -1.28 2.69; Ta -1.69 0.17 -2.49; Ta 0.28 3.25 0.70; Ru 3.33 -0.37 0.08"}, "at_the_top": {"neighbours": {"Ru": {"count": 5, "shortest_Å": 2.55, "mean_Å": 2.71}, "Ta": {"count": 5, "shortest_Å": 2.62, "mean_Å": 3.1}}, "charge_e": -0.92, "volume_Å³": 21.4, "moment_μB": 0.0, "atoms_near": "Ru -0.75 -1.71 1.73; Ta -2.39 0.75 0.75; Ru 1.27 2.12 -0.89; Ru 2.33 -0.21 -1.39; Ru 0.26 -2.45 -1.26; Ta -0.02 -0.31 -2.77; Ru -0.26 2.27 1.79; Ta -2.18 -2.47 -0.26; Ta 2.42 -2.28 0.29; Ta -0.84 3.29 -0.59"}, "moving_most_across_the_top": "the guest", "at_the_end": {"neighbours": {"Ru": {"count": 7, "shortest_Å": 2.6, "mean_Å": 2.81}, "Ta": {"count": 4, "shortest_Å": 2.68, "mean_Å": 2.96}}, "charge_e": -0.91, "volume_Å³": 19.8, "moment_μB": 0.0}, "jump_Å": 3.26, "neighbours_left_behind": 9, "other_atoms_that_moved_over_1_Å": [], "band": [[0.0, 0.0], [0.1, 0.09], [0.5, 0.29], [0.9, 0.59], [1.3, 1.06], [1.7, 1.2], [2.3, 0.91], [3.0, 0.29], [3.3, -0.05]], "moved_with_spin": false, "rise_in_the_cell's_pressure_from_start_to_top_GPa": -0.04, "estimated_change_at_a_relaxed_volume_eV": {"barrier": 0.0}}}, {"hop": 3, "cell": 2, "between_sites_of": "Ru", "barrier_eV": {"r²SCAN": 1.17, "PBEsol": 1.09, "RPBE": 1.0}, "end_over_start_eV": {"r²SCAN": 0.22, "PBEsol": 0.27, "RPBE": 0.25}, "substitution_energy_eV": {"r²SCAN": -0.9, "PBEsol": -0.89, "RPBE": -0.81}, "binding_to_the_vacancy_eV": {"r²SCAN": 0.14, "PBEsol": 0.14, "RPBE": 0.14}, "activation_over_the_host's_own_atom_eV": {"r²SCAN": -0.16, "PBEsol": -0.13, "RPBE": -0.18}, "barrier_of_the_host's_own_atom_eV": {"r²SCAN": 1.19, "PBEsol": 1.08, "RPBE": 1.04}, "vacancy's_formation_energy_with_no_guest_eV": {"r²SCAN": 2.29, "PBEsol": 2.21, "RPBE": 2.06}, "log10_of_the_hop's_rate_per_s": {"100 °C": {"r²SCAN": -2.9, "PBEsol": -1.8, "RPBE": -0.6, "spread": 2.3}, "400 °C": {"r²SCAN": 4.4, "PBEsol": 5.0, "RPBE": 5.7, "spread": 1.3}}, "in_r²SCAN": {"with_no_vacancy": {"distance_from_the_site_Å": 0.0, "neighbours": {"Ru": {"count": 5, "shortest_Å": 2.62, "mean_Å": 2.73}, "Ta": {"count": 7, "shortest_Å": 2.75, "mean_Å": 2.88}}, "charge_e": -1.34, "volume_Å³": 19.2, "moment_μB": 0.0}, "at_the_start": {"neighbours": {"Ru": {"count": 4, "shortest_Å": 2.71, "mean_Å": 2.76}, "Ta": {"count": 7, "shortest_Å": 2.73, "mean_Å": 2.86}}, "charge_e": -1.42, "volume_Å³": 20.9, "moment_μB": 0.0, "atoms_near": "Ru -0.03 0.21 2.70; Ru -0.82 -0.93 -2.42; Ta 2.40 1.09 0.74; Ta 0.57 -2.55 -0.84; Ru -1.89 1.46 -1.40; Ta -2.60 -0.94 -0.43; Ru 1.78 -1.59 1.51; Ta -2.00 1.60 1.24; Ta 0.17 2.86 -0.26; Ta 0.92 1.19 -2.52; Ta -0.91 -2.37 1.70"}, "at_the_top": {"neighbours": {"Ru": {"count": 4, "shortest_Å": 2.74, "mean_Å": 2.87}, "Ta": {"count": 5, "shortest_Å": 2.59, "mean_Å": 2.82}}, "charge_e": -1.17, "volume_Å³": 21.8, "moment_μB": 0.0, "atoms_near": "Ta -0.24 1.36 -2.19; Ta 1.50 1.26 1.71; Ta -0.58 -2.60 -0.18; Ru -1.99 -0.78 -1.71; Ru 0.88 -1.61 2.10; Ru -1.02 0.32 2.72; Ta -0.83 2.81 0.44; Ru 1.75 2.35 -0.74; Ta 2.30 -2.34 -0.31; Ru -2.91 1.62 -0.67"}, "moving_most_across_the_top": "the guest", "at_the_end": {"neighbours": {"Ru": {"count": 4, "shortest_Å": 2.79, "mean_Å": 2.87}, "Ta": {"count": 7, "shortest_Å": 2.73, "mean_Å": 2.84}}, "charge_e": -1.45, "volume_Å³": 21.3, "moment_μB": 0.0}, "jump_Å": 3.0, "neighbours_left_behind": 7, "other_atoms_that_moved_over_1_Å": [], "band": [[0.0, 0.0], [0.2, 0.16], [1.3, 1.17], [2.0, 0.86], [2.5, 0.51], [2.7, 0.34], [2.9, 0.33], [2.9, 0.38], [3.0, 0.35], [2.9, 0.14], [3.0, 0.06]], "moved_with_spin": false, "rise_in_the_cell's_pressure_from_start_to_top_GPa": -0.09, "estimated_change_at_a_relaxed_volume_eV": {"barrier": 0.0}}}, {"hop": 4, "cell": 3, "between_sites_of": "Ta", "barrier_eV": {"r²SCAN": 1.36, "PBEsol": 1.29, "RPBE": 1.24}, "end_over_start_eV": {"r²SCAN": -0.08, "PBEsol": -0.28, "RPBE": -0.09}, "substitution_energy_eV": {"r²SCAN": 0.07, "PBEsol": 0.07, "RPBE": 0.08}, "binding_to_the_vacancy_eV": {"r²SCAN": 0.08, "PBEsol": 0.03, "RPBE": 0.07}, "activation_over_the_host's_own_atom_eV": {"r²SCAN": 0.1, "PBEsol": 0.25, "RPBE": 0.1}, "barrier_of_the_host's_own_atom_eV": {"r²SCAN": 1.18, "PBEsol": 1.02, "RPBE": 1.07}, "vacancy's_formation_energy_with_no_guest_eV": {"r²SCAN": 3.33, "PBEsol": 3.53, "RPBE": 3.11}, "log10_of_the_hop's_rate_per_s": {"100 °C": {"r²SCAN": -5.5, "PBEsol": -4.5, "RPBE": -3.8, "spread": 1.7}, "400 °C": {"r²SCAN": 3.0, "PBEsol": 3.5, "RPBE": 3.9, "spread": 0.9}}, "in_r²SCAN": {"with_no_vacancy": {"distance_from_the_site_Å": 0.3, "neighbours": {"Ru": {"count": 8, "shortest_Å": 2.69, "mean_Å": 2.84}, "Ta": {"count": 6, "shortest_Å": 2.64, "mean_Å": 3.15}}, "charge_e": -0.9, "volume_Å³": 19.0, "moment_μB": 0.0}, "at_the_start": {"neighbours": {"Ru": {"count": 8, "shortest_Å": 2.67, "mean_Å": 2.84}, "Ta": {"count": 5, "shortest_Å": 2.65, "mean_Å": 3.05}}, "charge_e": -0.94, "volume_Å³": 19.6, "moment_μB": 0.0, "atoms_near": "Ta 1.36 -0.29 2.26; Ru 0.97 0.26 -2.47; Ru -1.51 2.27 0.05; Ru -2.65 -0.08 0.83; Ru 0.59 -2.19 -1.70; Ru 0.75 -2.58 0.99; Ru -2.19 -0.95 -1.60; Ta 2.66 -1.20 -0.47; Ru 2.67 1.29 -0.03; Ru -1.08 1.15 2.59; Ta 0.80 2.51 1.64; Ta -1.54 1.39 -2.49; Ta 0.98 2.79 -1.41; Ru -1.59 -1.76 2.67"}, "at_the_top": {"neighbours": {"Ru": {"count": 6, "shortest_Å": 2.53, "mean_Å": 2.73}, "Ta": {"count": 3, "shortest_Å": 2.65, "mean_Å": 3.19}}, "charge_e": -0.72, "volume_Å³": 21.0, "moment_μB": 0.0, "atoms_near": "Ru 2.12 -1.30 0.46; Ru -2.03 1.50 0.50; Ru -1.08 -0.18 2.35; Ru -1.35 0.89 -2.10; Ta 1.92 1.25 1.32; Ru 1.48 -0.73 -2.26; Ru 1.42 1.88 -2.18; Ta 1.06 -3.08 -1.06; Ru -0.43 3.43 -0.51; Ta 0.66 -2.71 2.13; Ru -0.30 2.78 2.18"}, "moving_most_across_the_top": "the guest", "at_the_end": {"neighbours": {"Ru": {"count": 7, "shortest_Å": 2.67, "mean_Å": 2.79}, "Ta": {"count": 5, "shortest_Å": 2.85, "mean_Å": 3.08}}, "charge_e": -0.84, "volume_Å³": 19.6, "moment_μB": 0.0}, "jump_Å": 3.51, "neighbours_left_behind": 10, "other_atoms_that_moved_over_1_Å": [], "band": [[0.0, 0.0], [0.2, 0.09], [0.7, 0.49], [1.1, 0.97], [1.8, 1.38], [2.8, 0.66], [3.4, 0.11], [3.5, -0.04]], "moved_with_spin": false, "rise_in_the_cell's_pressure_from_start_to_top_GPa": -0.08, "estimated_change_at_a_relaxed_volume_eV": {"barrier": 0.0}}}], "run_times": ["r²SCAN relaxations and elastic bands in our DFT code, for a hop into a vacancy, 4 runs (99 atoms): 35 to 49 s each on one H200.", "searches for lower electronic states, and single points in r²SCAN, PBEsol and RPBE, in our DFT code, 7 runs (99 to 100 atoms): 51 to 172 s each on one H200.", "a search for paths on the learned potential PET-MAD-S 1.6, 4 runs (99 atoms): 438 to 480 s each on 4 vCPUs (AMD EPYC, Intel Xeon).", "r²SCAN relaxations and elastic bands in our DFT code, for a hop into a vacancy, 4 runs (99 atoms): 1,225 to 1,844 s each on 16 vCPUs (AMD EPYC 9755, Intel Xeon, Intel Xeon 6975P-C).", "searches for lower electronic states, and single points in r²SCAN, PBEsol and RPBE, in our DFT code, 8 runs (99 to 100 atoms): 1,156 to 15,291 s each on 16 vCPUs (AMD EPYC, AMD EPYC 9755, Intel Xeon).", "r²SCAN relaxations in our DFT code, of a guest on the host's site, 4 runs (100 atoms): 217 to 413 s each on 8 vCPUs (AMD EPYC, Intel Xeon).", "r²SCAN relaxation of an element's crystal in our DFT code, 3 runs (1 to 2 atoms): 10 to 26 s each on 8 vCPUs (AMD EPYC).", "PBEsol relaxation of an element's crystal in our DFT code, 3 runs (1 to 2 atoms): 7 to 16 s each on 8 vCPUs (AMD EPYC, Intel Xeon).", "RPBE relaxation of an element's crystal in our DFT code, 3 runs (1 to 2 atoms): 7 to 23 s each on 8 vCPUs (AMD EPYC)."]}